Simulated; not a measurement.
{"formula": "YAl2", "space_group": "Fd-3m", "property": "relaxed structure and ground state", "method": {"name": "BEEF-vdW", "program": "VASP 6.6.1", "in_general": "The crystal is relaxed with density functional theory in VASP, a plane-wave PAW code, using BEEF-vdW, a nonlocal van der Waals functional that was trained on molecules, solids and surfaces, with spin. DFT starts from a learned potential's guess (PET-MAD or PET-OMat) where that lies near the starting structure, and from the starting structure too where the guess goes far. A few collinear magnetic orders are tried wherever a moment survives, and the relaxation keeps the starting symmetry unless such an order lowers it. All this is at 0 K, for perfectly ordered crystals, without zero-point energy, spin–orbit coupling or a Hubbard U. VASP gives the energies, forces and stresses, and our own optimiser moves the atoms and the cell, with the stress corrected for the finite cutoff."}, "values": {"volume_Å3_per_atom": 20.25, "density_g_per_cm3": 3.9, "formation_energy_eV_per_atom": -0.547, "band_gap_eV": 0.0, "magnetic_order": "none"}, "structure": {"origin_choice": 2, "cell": {"a": 7.862}, "sites": [["Y", "8a", 0.125, 0.125, 0.125], ["Al", "16d", 0.5, 0.5, 0.5]], "relaxed_in": "BEEF-vdW", "starting_structure": "a calculated one from the Materials Project", "before_relaxation": {"space_group": "Fd-3m", "origin_choice": 2, "cell": {"a": 7.849}, "sites": [["Y", "8a", 0.125, 0.125, 0.125], ["Al", "16d", 0.5, 0.5, 0.5]]}}, "notes_on_the_results": {"notes": ["Relaxed YAl₂: space group Fd-3m, 6 atoms in the primitive cell, 20.25 Å³ per atom, 3.90 g/cm³", "Neighbours: Y has 12 Al at 3.26 Å and 4 Y at 3.40 Å. Al has 6 Al at 2.78 Å and 6 Y at 3.26 Å [icosahedron].", "Formation energy: −0.547 eV per atom, from hcp Y (space group P6_3/mmc) and fcc Al (space group Fm-3m).", "Magnetism: no moments. No lower state came from starting with parallel spins.", "Band gap (BEEF-vdW): none, so it is a metal. The density of states at the Fermi level, averaged over about 0.1 eV, is 0.66 per eV per atom."]}, "run_times": {"this_calculation": ["VASP, BEEF-vdW single point, 4 runs (6 atoms): from 14 s (6×6×6 k-mesh, light settings) to 38 s (4×4×4 k-mesh, spin-polarised, light settings) on 16 vCPUs, summing to 1.8 min.", "The learned potential PET-OMat, finite-difference Hessian to precondition DFT's relaxation (6 atoms): 13 s on 4 vCPUs (AMD EPYC).", "VASP, BEEF-vdW relaxation (6 atoms, 6×6×6 k-mesh, 4 steps): 62 s on 16 vCPUs (Intel Xeon).", "VASP, BEEF-vdW single point with band energies (6 atoms, 7×7×7 k-mesh, bands at 45 k-points): 32 s on 16 vCPUs (Intel Xeon).", "Together these used 55 vCPU-minutes."]}}